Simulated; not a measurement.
{"material": "amorphous SiO₂/largely crystalline HfO₂ with an oxide layer of 75% Ti and 25% Hg", "family": "dipole layers between amorphous silica and largely crystalline hafnia", "design": {"dopant": "Ti", "codopant": "Hg", "share": 25}, "added_cations_1e14_per_cm2": {"Hg": 1.81, "Ti": 5.44}, "method": "Learned potentials made this structure. NEP89 quenched the two films, and PET-MAD relaxed them, and then, with every mass set to 25 u, melted the middle of the stack at 5000 K, held it at 3200 K for 4.5 ps, cooled it to 1400 K in 9 ps and then to 100 K, and relaxed it. r²SCAN at 500 eV (PAW, Γ point, dipole correction) then relaxed it for up to 12 steps, towards 0.12 eV/Å. Atoms tagged 0 stayed where the potentials put them, and those tagged 2 moved as one body. The undoped stacks' and crystalline oxides' values were calculated beforehand in the DFT code, with the same PAW files. A threshold shift is the vacuum step of a blank, which is the same stack with a layer of HfO₂, less this stack's.", "check_against_measurements": "This method missed its check: for six elements, differences between mean shifts were 0.32 V off, where 0.25 was allowed and predicting no change gives 0.44. That supports a large change's direction, and not its size. The other quantities are unchecked. No measured shift was compared for Hg. Measured with Ti alone, in other stacks: about +0.25 V for 1 nm of its oxide (Maeng et al., Applied Physics Letters 96, 082905, 2010).", "limits": "There is no silicon channel, gate metal or fixed charge, and the layer was put at the interface by hand. The potentials have no explicit long-range electrostatics. PET-MAD's energies favour large dipoles more than r²SCAN's do, so it probably exaggerates differences between layers. The slab's free faces can set its gap. The melt's height is fixed by an assumed volume for each oxide, which the added thickness mostly repeats.", "note": "This is one small glass. Its step scatters from glass to glass by 0.6 to 1.2 V, depending on the layer, so only the mean of many is a prediction. A state's shares are as the DFT code divides it among the atoms, and another division would give other shares.", "zero_of_the_shifts": "The blank only adds HfO₂ to HfO₂, which should shift nothing, yet its vacuum step lies 0.26 ± 0.05 V from that of the stack with no layer, for an unknown cause. So the zero of these shifts is unsure by about that much, and those from the blank were mostly more negative than the measured ones.", "threshold_shift_of_all_cells_V": {"mean": -0.39, "standard_error": 0.068, "cells": 112, "mean_from_the_stack_with_no_layer": -0.12}, "r2SCAN": {"vacuum_step_hafnia_less_silica_eV": -1.879, "slab_gap_eV": 2.916, "highest_filled_state_shares": {"Si": 0.03, "O": 0.92, "Hf": 0.0, "Ti": 0.01, "Hg": 0.03}, "lowest_empty_state_shares": {"Si": 0.0, "O": 0.19, "Hf": 0.03, "Ti": 0.77, "Hg": 0.0}, "threshold_shift_V": 0.095, "largest_force_left_eV_per_angstrom": 0.089, "dopants": {"Hg": {"effective_coordination_number": 2.54, "oxygen_bond_angstrom": 2.072, "share_of_its_oxygens_on_Si": 0.83, "share_of_its_oxygens_on_Hf": 0.0}, "Ti": {"effective_coordination_number": 4.34, "oxygen_bond_angstrom": 1.865, "share_of_its_oxygens_on_Si": 0.3, "share_of_its_oxygens_on_Hf": 0.52}}, "Si_O_Si_bridges": 42, "oxygens_on_one_Si": 12, "O_O_bonds": 0}, "structure_from_the_learned_potentials": {"cell_angstrom": [10.5, 10.5, 29.0], "elements": "Si Si Si O O Si O Si O O O O O Si O Si O Si O O O Si O O Si O O O O O Si Si Si O Si Si O Si O O O O Si O Si O O O O O Si Si O O O Si Si O O O Si O O Si O O O O O O O O O O Hf O Hf Hf Hf O O Hf O O O O O O Hf Hf O Hf Hf O O Hf Hf O O Hf Hf Hf O O O Hf O Hf O Hf Hf O O O O O Hf O O Hf O O O O O O O O O O Hf O O O O O Hf O O Hf O O O Hf Ti O O O Ti Ti Ti O O O O O O O Ti O O O Hg Ti O Hg", "tags": "0111111110000101010111011111001000110011111001111100000000010000100101112111222211211221122121221212212121112212111211221111212112112221212222211111111111111111111111", "positions_angstrom": [[6.223, 4.49, 6.552], [6.818, 4.712, 9.465], [8.383, 2.575, 10.444], [5.576, 4.261, 14.001], [9.992, 7.476, 10.333], [1.838, 5.49, 10.665], [1.046, 4.89, 9.365], [10.24, 5.217, 13.022], [0.966, 5.539, 12.032], [4.187, 0.811, 5.901], [7.568, 8.087, 6.003], [6.368, 3.982, 8.08], [7.666, 4.291, 5.804], [4.429, 7.976, 12.556], [9.73, 7.758, 7.484], [5.636, 2.634, 14.282], [4.166, 2.169, 8.095], [7.103, 0.873, 12.241], [9.373, 4.705, 7.738], [8.396, 1.832, 11.864], [4.291, 2.127, 15.072], [1.727, 9.75, 12.764], [4.89, 8.663, 6.356], [10.063, 3.609, 13.06], [8.684, 6.652, 10.79], [8.203, 5.577, 9.676], [7.355, 7.598, 10.9], [6.901, 0.016, 10.854], [3.679, 10.112, 8.195], [10.27, 10.38, 7.212], [7.463, 0.146, 9.308], [9.988, 9.17, 8.225], [6.169, 7.696, 6.812], [6.127, 0.39, 8.377], [5.984, 7.363, 9.989], [4.934, 5.66, 14.634], [9.416, 6.224, 5.454], [9.2, 7.764, 5.949], [9.721, 3.383, 10.115], [3.213, 4.745, 10.978], [9.715, 1.002, 14.596], [1.023, 9.332, 11.373], [0.969, 8.211, 10.242], [8.571, 9.499, 8.903], [10.389, 3.931, 8.751], [4.758, 7.881, 10.911], [8.295, 1.528, 9.219], [7.025, 3.479, 10.486], [2.096, 7.068, 10.304], [10.449, 5.796, 14.531], [9.216, 4.729, 6.108], [3.746, 9.859, 6.575], [6.428, 7.874, 8.435], [5.076, 3.48, 5.946], [2.205, 9.547, 6.034], [0.645, 10.102, 5.878], [0.906, 2.618, 6.209], [0.977, 9.071, 8.846], [0.717, 1.18, 5.406], [5.669, 5.771, 9.832], [3.995, 2.358, 6.475], [5.842, 6.102, 6.514], [2.51, 2.918, 6.083], [4.596, 0.791, 8.858], [4.319, 1.013, 10.421], [0.59, 2.769, 7.829], [10.373, 3.712, 5.532], [3.155, 8.975, 12.763], [10.183, 8.895, 5.183], [1.59, 0.886, 12.891], [5.883, 1.817, 12.839], [4.232, 6.513, 13.373], [9.799, 4.693, 21.995], [1.318, 0.448, 16.232], [7.837, 4.65, 18.146], [8.713, 10.235, 16.528], [1.05, 0.558, 22.288], [6.299, 8.466, 23.384], [2.795, 3.22, 23.387], [6.299, 9.94, 21.995], [1.116, 3.464, 19.969], [9.759, 2.333, 19.695], [6.299, 1.968, 21.802], [1.149, 0.849, 20.072], [4.368, 9.027, 17.059], [4.547, 1.923, 23.76], [1.049, 1.928, 23.76], [6.947, 2.217, 15.179], [6.202, 2.127, 19.576], [9.799, 3.222, 23.387], [2.8, 9.943, 22.001], [9.698, 7.321, 19.707], [6.296, 3.219, 23.386], [10.298, 6.401, 17.927], [1.049, 7.176, 23.76], [9.802, 8.471, 23.389], [2.63, 2.017, 16.15], [2.799, 1.97, 21.801], [4.618, 6.09, 20.18], [4.549, 0.556, 22.286], [4.547, 5.805, 22.28], [8.201, 10.024, 18.573], [6.302, 7.217, 21.798], [4.774, 8.6, 19.719], [8.045, 1.924, 23.758], [1.048, 10.216, 18.146], [8.105, 5.962, 19.881], [2.771, 2.181, 19.693], [8.05, 7.174, 23.753], [1.048, 5.81, 22.284], [6.367, 7.329, 19.618], [1.045, 4.37, 23.813], [8.039, 0.829, 20.155], [1.372, 2.878, 14.947], [6.157, 0.443, 18.378], [4.547, 4.365, 23.808], [1.071, 4.839, 18.497], [1.058, 6.275, 20.134], [9.805, 1.973, 21.803], [2.8, 8.469, 23.387], [9.804, 3.834, 18.185], [5.671, 8.741, 13.182], [0.493, 8.622, 16.708], [8.371, 5.596, 16.407], [8.047, 4.366, 23.809], [7.969, 8.514, 20.043], [9.801, 9.943, 22.0], [7.909, 3.277, 19.76], [3.036, 0.911, 18.046], [6.298, 4.69, 21.995], [3.015, 7.309, 19.734], [6.123, 5.936, 18.122], [4.55, 7.172, 23.753], [2.798, 7.22, 21.8], [9.81, 7.222, 21.801], [4.448, 3.348, 19.551], [8.048, 5.805, 22.282], [2.451, 9.042, 18.979], [2.796, 4.693, 21.998], [8.049, 0.555, 22.287], [4.551, 9.613, 23.812], [8.047, 9.615, 23.812], [1.051, 9.619, 23.817], [4.527, 4.733, 17.926], [5.889, 8.411, 16.291], [6.26, 3.403, 17.829], [5.921, 6.807, 15.293], [0.841, 9.156, 13.974], [9.72, 6.656, 15.989], [4.409, 10.054, 18.585], [0.353, 2.077, 13.714], [7.706, 10.467, 13.414], [9.82, 0.997, 18.286], [6.967, 8.39, 17.806], [2.483, 3.41, 17.692], [6.394, 9.908, 15.541], [4.17, 5.071, 15.965], [9.064, 8.085, 15.044], [7.773, 0.593, 15.164], [2.841, 5.957, 18.25], [4.433, 0.842, 20.185], [10.074, 9.102, 19.023], [3.708, 2.865, 10.788], [10.384, 9.657, 15.421], [8.947, 5.987, 12.272], [7.522, 7.994, 13.603]]}, "structure_after_r2SCAN": {"cell_angstrom": [10.5, 10.5, 29.0], "elements": "Si Si Si O O Si O Si O O O O O Si O Si O Si O O O Si O O Si O O O O O Si Si Si O Si Si O Si O O O O Si O Si O O O O O Si Si O O O Si Si O O O Si O O Si O O O O O O O O O O Hf O Hf Hf Hf O O Hf O O O O O O Hf Hf O Hf Hf O O Hf Hf O O Hf Hf Hf O O O Hf O Hf O Hf Hf O O O O O Hf O O Hf O O O O O O O O O O Hf O O O O O Hf O O Hf O O O Hf Ti O O O Ti Ti Ti O O O O O O O Ti O O O Hg Ti O Hg", "tags": "0111111110000101010111011111001000110011111001111100000000010000100101112111222211211221122121221212212121112212111211221111212112112221212222211111111111111111111111", "positions_angstrom": [[6.223, 4.49, 6.552], [6.846, 4.7, 9.463], [8.409, 2.566, 10.41], [5.822, 4.28, 13.911], [10.056, 7.464, 10.346], [1.92, 5.5, 10.569], [1.06, 4.895, 9.324], [10.388, 5.181, 12.949], [1.091, 5.552, 11.96], [4.187, 0.811, 5.901], [7.568, 8.087, 6.003], [6.368, 3.982, 8.08], [7.666, 4.291, 5.804], [4.616, 8.0, 12.544], [9.73, 7.758, 7.484], [5.876, 2.66, 14.212], [4.166, 2.169, 8.095], [7.223, 0.84, 12.207], [9.373, 4.705, 7.738], [8.483, 1.818, 11.815], [4.559, 2.162, 15.039], [1.922, 9.755, 12.702], [4.89, 8.663, 6.356], [10.248, 3.571, 12.993], [8.758, 6.614, 10.78], [8.246, 5.549, 9.675], [7.438, 7.567, 10.892], [6.958, -0.001, 10.835], [3.679, 10.112, 8.195], [10.27, 10.38, 7.212], [7.476, 0.157, 9.28], [9.988, 9.17, 8.225], [6.169, 7.696, 6.812], [6.127, 0.39, 8.377], [6.062, 7.356, 9.981], [5.187, 5.672, 14.568], [9.416, 6.224, 5.454], [9.2, 7.764, 5.949], [9.749, 3.378, 10.114], [3.299, 4.764, 10.866], [9.963, 0.996, 14.525], [1.169, 9.299, 11.356], [1.032, 8.197, 10.216], [8.571, 9.499, 8.903], [10.389, 3.931, 8.751], [4.86, 7.911, 10.9], [8.302, 1.543, 9.169], [7.05, 3.463, 10.478], [2.171, 7.068, 10.195], [10.659, 5.762, 14.448], [9.216, 4.729, 6.108], [3.746, 9.859, 6.575], [6.428, 7.874, 8.435], [5.076, 3.48, 5.946], [2.205, 9.547, 6.034], [0.645, 10.102, 5.878], [0.906, 2.618, 6.209], [0.977, 9.071, 8.846], [0.717, 1.18, 5.406], [5.723, 5.771, 9.848], [3.995, 2.358, 6.475], [5.842, 6.102, 6.514], [2.51, 2.918, 6.083], [4.596, 0.791, 8.858], [4.34, 0.996, 10.424], [0.59, 2.769, 7.829], [10.373, 3.712, 5.532], [3.349, 8.998, 12.753], [10.183, 8.895, 5.183], [1.813, 0.894, 12.804], [6.018, 1.784, 12.81], [4.44, 6.529, 13.348], [10.114, 4.723, 21.884], [1.572, 0.484, 16.151], [8.137, 4.653, 18.067], [8.969, 10.248, 16.446], [1.365, 0.588, 22.177], [6.614, 8.496, 23.274], [3.11, 3.25, 23.276], [6.614, 9.97, 21.885], [1.422, 3.493, 19.881], [10.067, 2.348, 19.589], [6.613, 1.998, 21.691], [1.454, 0.872, 19.971], [4.643, 9.008, 16.985], [4.862, 1.953, 23.649], [1.364, 1.958, 23.649], [7.223, 2.262, 15.067], [6.508, 2.138, 19.476], [10.114, 3.252, 23.276], [3.115, 9.973, 21.891], [10.004, 7.334, 19.595], [6.611, 3.248, 23.276], [10.584, 6.411, 17.821], [1.364, 7.206, 23.65], [10.117, 8.501, 23.278], [2.887, 2.036, 16.069], [3.114, 2.0, 21.691], [4.927, 6.102, 20.065], [4.864, 0.586, 22.176], [4.861, 5.834, 22.17], [8.5, 10.032, 18.481], [6.617, 7.246, 21.687], [5.077, 8.605, 19.62], [8.36, 1.953, 23.648], [1.348, 10.22, 18.052], [8.411, 5.983, 19.78], [3.068, 2.195, 19.587], [8.365, 7.203, 23.643], [1.363, 5.839, 22.174], [6.671, 7.342, 19.505], [1.36, 4.4, 23.703], [8.344, 0.853, 20.046], [1.637, 2.903, 14.866], [6.452, 0.454, 18.285], [4.862, 4.394, 23.697], [1.371, 4.848, 18.4], [1.362, 6.293, 20.027], [10.12, 2.002, 21.693], [3.114, 8.498, 23.276], [10.104, 3.842, 18.095], [5.873, 8.755, 13.159], [0.791, 8.661, 16.644], [8.63, 5.584, 16.316], [8.362, 4.396, 23.699], [8.268, 8.527, 19.935], [10.116, 9.973, 21.89], [8.212, 3.295, 19.676], [3.342, 0.914, 17.942], [6.613, 4.72, 21.884], [3.317, 7.325, 19.628], [6.429, 5.938, 18.024], [4.865, 7.201, 23.643], [3.112, 7.25, 21.689], [10.124, 7.252, 21.69], [4.745, 3.355, 19.464], [8.362, 5.835, 22.172], [2.753, 9.064, 18.91], [3.111, 4.722, 21.888], [8.364, 0.584, 22.176], [4.866, 9.643, 23.701], [8.362, 9.645, 23.702], [1.366, 9.648, 23.706], [4.836, 4.744, 17.856], [6.163, 8.437, 16.197], [6.568, 3.402, 17.748], [6.191, 6.81, 15.218], [1.049, 9.165, 13.921], [9.969, 6.642, 15.897], [4.708, 10.066, 18.494], [0.603, 2.081, 13.658], [7.916, 10.458, 13.356], [10.127, 1.011, 18.189], [7.258, 8.398, 17.698], [2.758, 3.406, 17.612], [6.622, 9.978, 15.492], [4.451, 5.07, 15.906], [9.303, 8.081, 14.987], [8.019, 0.622, 15.079], [3.143, 5.961, 18.16], [4.735, 0.853, 20.081], [10.371, 9.119, 18.939], [3.765, 2.873, 10.742], [10.621, 9.673, 15.366], [9.058, 5.927, 12.251], [7.742, 8.0, 13.552]]}, "run_times": ["melt and quench of 2 cells with the learned potential PET-MAD, 64 runs (166 atoms): 3,304 to 5,383 s each on 4 vCPUs (AMD EPYC, Intel Xeon).", "r²SCAN relaxation, 123 runs (166 atoms): 114 to 1,283 s each on 16 vCPUs (AMD EPYC, Intel Xeon).", "HSE06 single point, 4 runs (166 atoms): 434 to 530 s each on 16 vCPUs (AMD EPYC)."]}